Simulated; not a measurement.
{"formula": "CoGeO3", "space_group": "C2/c", "property": "band gap", "method": {"name": "HSE06, without phonons or spin–orbit coupling", "program": "dft", "known_error": "In our tests on 44 magnetic insulators of 3d metals, HSE06 missed the measured gap, mostly an edge of absorption, by 0.7 eV on average, and was usually too wide."}, "notes": ["Whether the gap is direct is judged in the zone of the magnetic cell, which is twice as large as the crystal's primitive cell and folds its bands.", "Excitations within a partly filled d shell can absorb light far below this gap.", "The remaining notes are on the crystal's structure and ground state.", "A real form can lie above another if it is made at high pressure or temperature. DFT can also misrank two forms, as r²SCAN puts rutile above anatase, and hcp Co above bcc.", "r²SCAN+U can choose the wrong magnetic order, or give one to a crystal that really has none."], "structure": {"cell": {"a": 9.638, "b": 9.051, "c": 5.184, "beta": 101.18}, "sites": [["Co", "4e", 0, 0.0923, 0.25], ["Co", "4e", 0, 0.731, 0.25], ["Ge", "8f", 0.1984, 0.4063, 0.2875], ["O", "8f", 0.1176, 0.2564, 0.1178], ["O", "8f", 0.1172, 0.0908, 0.635], ["O", "8f", 0.139, 0.4326, 0.5931]], "relaxed_in": "r²SCAN+U (U = 2.3 eV on Co)", "starting_structure": "a measured one from the Crystallography Open Database"}, "values": {"band_gap_eV": 2.93, "gap_type": "direct", "least_direct_gap_eV": 2.93, "sizes_of_the_largest_moments_within_atomic_spheres_μB": {"Co": 2.63}}, "measured": ["Measured: ordered moment 4.39 μB (single crystal, for Co, 3 K, single-crystal neutron diffraction).", "Measured: ordered moment 2.86 μB (single crystal, for Co, 3 K, single-crystal neutron diffraction)."], "ground_state": {"method": "r²SCAN+U", "program": "dft", "energy_above_hull_meV_per_atom": 12, "band_gap_eV": 2.15, "magnetic_order": "antiferromagnetic"}, "notes_on_the_results": {"notes": ["The remaining notes are on the crystal's structure and ground state.", "Another structure of this formula, one built by analogy with a form of MnGeO₃, in space group R-3, lies 8 meV per atom below the crystal."]}, "run_times": {"this_property": ["HSE06 single point with band energies (40 atoms, 16 k-points, bands at 1 k-point, spin-polarised): 77 s on 32 vCPUs (AMD EPYC)."]}}